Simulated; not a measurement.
{"formula": "Rb2ThBr4Cl2", "space_group": "C2/m", "property": "orbital make-up of the electronic states", "method": {"name": "r²SCAN+rVV10, with Löwdin's projections of the states", "program": "our DFT code", "known_error": "In our tests on 61 crystals, our DFT code and VASP agreed within 0.05 eV on a centre and 1 point on a share nine times in ten, but another choice of orbitals often changes a share by 10 to 60% of itself, and typically moves a centre by 0.1 eV, or by 0.3 for an early metal's d and 0.7 for a metal's p."}, "notes": ["Our DFT code projects the states on free atoms' orbitals, made orthogonal by Löwdin's method, and our own script averages over energy, so counts and shares are approximate.", "A shell's centre is the mean energy of the middle 80% of its filled states, over all its element's atoms, and its marks are the means around their 10% and 90% points. Its count includes its share of the bonds, so a formally empty shell has one too.", "Energies are from the valence-band top, and states are counted down to −12 eV, or −17 for Rb 4p, Th 6d, Br 4p and Cl 3p. A shell may have gaps between its marks, so its centre is a mean and needn't be a level. Weight in a distant band can pull a mark far out, and the centre too.", "The shares of the highest filled and the lowest empty state are means over any states that are degenerate with them. Those within 0.3 eV can differ, since a flatter band nearby can outweigh that state.", "In reality the 5f states of Th are much changed by spin–orbit coupling and by correlation, which are left out, so their figures are only a rough guide.", "The rest of the states lies in shells that aren't named, such as most elements' outer s, or in no orbital, as between the atoms. Most metals' empty p shells aren't projected on, so their neighbours' counts and shares take in part of that weight.", "The d shell of Th is wide enough to take in part of the neighbours' states, so its weight in the filled states can be too high.", "The f shell of Th is empty in the free atom, so its count is mixed in from other states, and its weight in the filled states depends much on the projection.", "r²SCAN puts the empty f levels of Th too low, so their share of the lowest empty states can be too high.", "These states are calculated without spin–orbit coupling, which would split Br 4p, Rb 4p, Th 5f and Th 6d.", "The remaining notes are on the crystal's structure and ground state.", "The gap of a halide in r²SCAN+rVV10 is typically 25 to 35% too narrow, by our tests."], "values": {"filled_shells": {"Rb 4p": {"electrons_per_atom": 6.0, "centre_eV": -9.13, "lower_mark_eV": -9.2, "upper_mark_eV": -9.1}, "Th 6d": {"electrons_per_atom": 2.2, "centre_eV": null, "lower_mark_eV": null, "upper_mark_eV": -1.2}, "Th 5f": {"electrons_per_atom": 0.7, "centre_eV": -0.81, "lower_mark_eV": -1.5, "upper_mark_eV": -0.3}, "Br 4p": {"electrons_per_atom": 5.4, "centre_eV": -0.99, "lower_mark_eV": -2.1, "upper_mark_eV": -0.3}, "Cl 3p": {"electrons_per_atom": 5.5, "centre_eV": -1.54, "lower_mark_eV": -2.5, "upper_mark_eV": -0.5}}, "shares_within_0.3_eV_of_the_valence_band_top_percent": {"Br 4p": 89, "Cl 3p": 7, "Th 5f": 2, "the rest": 1}, "shares_within_0.3_eV_of_the_conduction_band_bottom_percent": {"Th 5f": 93, "Br 4p": 2, "Th 6d": 2, "the rest": 3}, "shares_of_the_highest_filled_state_percent": {"Br 4p": 99}, "shares_of_the_lowest_empty_state_percent": {"Th 5f": 95, "the rest": 5}}, "structure": {"cell": {"a": 13.061, "b": 7.726, "c": 7.93, "beta": 128.11}, "sites": [["Rb", "4i", 0.247, 0, 0.7633], ["Th", "2a", 0, 0, 0], ["Br", "8j", 0.0378, 0.2573, 0.2897], ["Cl", "4i", 0.2527, 0, 0.1844]], "relaxed_in": "r²SCAN+rVV10", "starting_structure": "a calculated one, made by putting other elements into a structure from the Materials Project or the Crystallography Open Database and relaxing it with the learned potential PET-OMat"}, "ground_state": {"method": "r²SCAN+rVV10", "program": "our DFT code", "energy_above_hull_meV_per_atom": 34, "magnetic_order": "none"}, "notes_on_the_results": {"notes": ["Part of Th 6d lies far down, among the s bands, which pull its lower mark down to −13.4 eV, and can pull its centre too, which comes out at −3.38 eV, so neither is given as a value.", "The highest energy at which Rb 4p holds most of the states is −9.08 eV, and the next band begins 6.35 eV above that."]}, "run_times": {"this_property": ["Our DFT code, r²SCAN+rVV10 single point with density of states (9 atoms, 5×5×5 k-mesh, 10×10×10 k-mesh for the density of states): 46 s on 16 vCPUs (Intel Xeon)."]}}